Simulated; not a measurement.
{"formula": "LaZnAl", "space_group": "Pnma", "property": "Bader charges", "method": {"name": "r²SCAN, with Bader's analysis of the density", "program": "our DFT code", "known_error": "In our tests on over 100 crystals, our DFT code's and VASP's mean charges of an element differed by 0.01 e in the median, and by about 0.3 e at most, in perchlorates, where our DFT code's match a calculation with all the electrons."}, "notes": ["A Bader charge is not an oxidation state: in a salt it's usually smaller, and in an alloy it also counts how the atoms share the space.", "Our own script averages the atoms' charges, and gives any maximum of the density on a bond between two like atoms of a non-metal or metalloid to those atoms.", "Electrons between the atoms, as in an electride, count as an atom's unless the density has a maximum there."], "values": {"mean_charges_e": {"La": 1.26, "Zn": -1.07, "Al": -0.19}, "mean_basin_volumes_Å3": {"La": 24.4, "Zn": 23.3, "Al": 21.2}}, "structure": {"cell": {"a": 7.789, "b": 4.678, "c": 7.568}, "sites": [["La", "4c", 0.0092, 0.25, 0.2048], ["Zn", "4c", 0.3157, 0.25, 0.9176], ["Al", "4c", 0.1886, 0.25, 0.5936]], "relaxed_in": "r²SCAN", "starting_structure": "a calculated one from the Open Quantum Materials Database"}, "ground_state": {"method": "r²SCAN", "program": "our DFT code", "energy_above_hull_meV_per_atom": 0, "magnetic_order": "none"}, "run_times": {"this_property": ["Our DFT code, r²SCAN single point with Bader charges (12 atoms, 320 k-points): 16 s on 16 vCPUs (AMD EPYC)."]}}